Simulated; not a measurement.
{"formula": "Ti6Al7", "space_group": "R-3m", "property": "altermagnetism and spin splitting", "method": {"name": "r²SCAN", "program": "dft", "known_error": "Its classing of a given order agreed with a second analysis for all 137 antiferromagnets in our tests, so it is as sure as the calculated order and structure."}, "caution": "The crystal's structure or ground state is in some doubt; see the notes after the results.", "values": {"is_altermagnet": false, "largest_spin_moment_within_a_sphere_μB": 0.41}, "structure": {"cell": {"a": 5.135, "c": 27.422}, "sites": [["Ti", "6c", 0, 0, 0.166], ["Ti", "6c", 0, 0, 0.3517], ["Ti", "6c", 0, 0, 0.4569], ["Al", "3a", 0, 0, 0], ["Al", "18h", 0.1642, 0.8358, 0.7448]], "relaxed_in": "r²SCAN", "starting_structure": "a calculated one from the Open Quantum Materials Database"}, "ground_state": {"method": "r²SCAN", "program": "dft", "energy_above_hull_meV_per_atom": 42, "magnetic_order": "antiferromagnetic", "kind_of_order_is_decided_in_this_method": false}, "notes_on_the_results": {"notes": ["In the calculated order, spins are parallel out to 2.36 Å, and opposed in all of the Ti2–Ti3 pairs at 2.89 Å and in none of the Ti1–Ti1 pairs at 2.97 Å. An element's sites are numbered as they come in the structure. The real crystal's pattern can be another.", "It isn't an altermagnet, since a translation takes one spin's atoms to the other's, which makes the two spins' bands the same at every k-point. None of the orders that were searched is one.", "The remaining notes are on the crystal's structure and ground state.", "The magnetic order is undecided, since the lowest states are too close to rank with confidence. DFT often gives a metal weak moments that the real one lacks, so this one's may not be real."]}}